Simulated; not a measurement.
{"material": "amorphous In₈Se₅₆S₃₆", "nominal_atomic_percent": {"In": 8.0, "S": 36.0, "Se": 56.0}, "how_its_cells_were_made": "A learned potential (a NEP) cooled 6 melts of about 100 atoms (starting temperature 1200 K) at 0.7 K/ps, under 0.3 GPa, and another, PET-MAD, annealed them. VASP, in r²SCAN+rVV10 without spin, then relaxed each glass's atoms and volume at 0 K. The melts were cooled under a load, which was chosen to bring six trial glasses near their measured densities. So fast a quench leaves more disorder than a real glass has, and the composition may really crystallise or unmix.", "cell": "Number 1 of 6. One cell's values scatter about the glass's.", "atoms_in_the_cell": {"In": 8, "S": 36, "Se": 56}, "structure": {"method": "A learned potential's quench, last relaxed in r²SCAN+rVV10 by our DFT code.", "cubic_cell_side_angstrom": 14.302, "positions_angstrom": {"In": [[11.55, 7.13, 5.83], [12.23, 10.52, 4.03], [12.9, 12.49, 7.57], [1.62, 6.68, 8.2], [1.0, 10.97, 10.27], [12.68, 8.59, 8.83], [1.27, 9.77, 5.88], [4.24, 9.74, 8.06]], "S": [[5.02, 3.45, 1.64], [8.74, 10.4, 14.0], [12.35, 0.34, 4.11], [9.08, 4.01, 11.59], [14.2, 9.03, 3.31], [5.9, 7.33, 13.25], [7.91, 10.7, 12.17], [12.79, 10.94, 9.53], [1.76, 4.77, 3.0], [8.89, 0.54, 14.21], [3.54, 14.03, 8.83], [2.84, 5.69, 11.6], [11.54, 7.53, 1.88], [13.91, 4.67, 13.02], [1.61, 12.64, 1.64], [14.07, 3.27, 0.2], [6.16, 5.54, 12.31], [9.59, 12.89, 2.67], [11.63, 3.14, 8.97], [12.53, 2.35, 10.64], [2.89, 14.08, 1.0], [13.07, 14.11, 14.25], [2.09, 11.13, 8.07], [8.8, 9.37, 9.17], [6.29, 2.22, 8.6], [2.43, 6.03, 4.48], [9.22, 3.97, 13.65], [3.29, 2.96, 0.61], [1.38, 6.05, 1.42], [5.14, 2.23, 3.23], [4.69, 13.24, 5.75], [3.0, 8.03, 6.64], [4.61, 9.85, 0.81], [3.01, 10.64, 4.16], [4.88, 13.2, 12.34], [13.9, 7.83, 6.77]], "Se": [[9.35, 4.33, 6.34], [11.78, 1.08, 6.22], [13.18, 7.07, 3.33], [4.02, 2.35, 12.89], [0.11, 7.32, 10.39], [8.18, 14.08, 10.29], [14.03, 1.49, 3.36], [5.12, 8.07, 9.96], [3.6, 8.42, 2.04], [1.1, 13.29, 11.46], [14.06, 0.52, 7.87], [2.4, 2.64, 5.32], [6.59, 14.07, 5.06], [12.55, 7.74, 14.22], [7.13, 7.33, 0.8], [4.9, 13.33, 0.2], [10.74, 6.84, 8.64], [8.73, 6.87, 3.87], [10.41, 13.87, 10.87], [4.38, 11.01, 11.86], [9.11, 8.22, 14.23], [1.61, 0.59, 4.51], [3.33, 6.51, 0.54], [7.75, 2.41, 0.0], [6.9, 8.25, 4.52], [7.96, 4.88, 2.98], [1.2, 4.1, 8.4], [0.43, 3.57, 6.26], [7.91, 10.86, 7.77], [8.09, 3.24, 4.79], [10.56, 9.48, 5.67], [4.71, 5.54, 4.45], [3.99, 6.05, 9.63], [11.15, 11.48, 1.89], [9.69, 10.53, 10.79], [5.99, 11.54, 8.89], [7.94, 0.8, 8.13], [12.0, 5.8, 13.03], [7.98, 5.88, 11.06], [11.45, 4.61, 5.26], [1.32, 8.89, 11.75], [0.1, 12.37, 14.29], [6.63, 7.82, 6.76], [4.99, 1.02, 9.92], [6.35, 0.3, 2.8], [3.01, 10.62, 13.67], [1.52, 0.43, 9.6], [10.98, 1.56, 12.0], [5.53, 5.55, 6.55], [12.52, 5.15, 8.81], [2.46, 3.56, 11.6], [4.79, 11.02, 5.34], [14.05, 11.87, 5.34], [10.08, 0.55, 1.84], [0.1, 1.39, 13.32], [10.58, 13.44, 6.8]]}}, "density": {"method": "The volume that VASP's r²SCAN+rVV10 gave after the learned potential's quench.", "known_error": "It was about 4% under the measured density in 32 chalcogenide glasses and films.", "g_per_cm3": 3.69}, "thermal_conductivity": {"method": "Calculated by the harmonic theory of Allen and Feldman, in r²SCAN+rVV10 without spin, by our plane-wave PAW DFT code. That relaxed the cell's atoms again at its volume, to 0.003 eV/Å, and found its force constants by perturbation theory, at 300 eV and Γ. They were interpolated to 4×4×4 wavevectors, with the long-ranged forces of the Born charges. A mode's diffusivity sums its couplings to the others by the heat flux, and we gave that sum's delta function a Gaussian's standard deviation of 0.42 meV, which is four spacings of the lower half of the modes. The modes have Bose–Einstein statistics, and the structure is frozen at every temperature. Anharmonicity, the long free paths of sound waves, any electrons' heat and a film's interfaces are left out.", "known_error": "It usually reads low, and it failed its check on changes. For about 35 chalcogenide glasses and films at room temperature, it gave a median of about 0.75 of the measured value, and 0.6 to 1.15 for eight in ten. Most bulk selenides read about 0.7, as did Ge₂Sb₂Te₅, the best-measured film, while one laboratory's films and two Te-rich glasses mostly read high. It followed the changes among bulk Ge–Ga–Se glasses, but among like tellurides it did worse than assuming none. Other temperatures are unchecked, and many such glasses soften or crystallise below 600 K.", "at_300_k_w_per_m_k": 0.131, "along_x_y_and_z_at_300_k_w_per_m_k": [0.134, 0.132, 0.128], "by_temperature_w_per_m_k": {"100 K": 0.122, "150 K": 0.127, "200 K": 0.13, "250 K": 0.131, "300 K": 0.131, "400 K": 0.132, "500 K": 0.132, "600 K": 0.133}}, "dielectric_response": {"method": "Perturbation theory in r²SCAN+rVV10 by our DFT code, on one shifted k-point, with the ions' part from the harmonic modes at Γ. One soft mode can dominate that part in a cell.", "known_error": "These weren't checked against measurements, and defect levels in a quenched cell's gap can inflate them. In 99 chalcogenide cells the electronic constant was a median 6% above that of a method in VASP, and the static one 9%.", "electronic_dielectric_constant": 6.54, "static_dielectric_constant": 9.8, "mean_born_charges_e": {"In": 2.89, "S": -0.43, "Se": -0.14}}, "run_times": ["r²SCAN+rVV10 relaxation, perturbation theory with a field and Allen–Feldman sums in our DFT code (100 atoms): 871 s on 16 vCPUs (AMD EPYC)."]}